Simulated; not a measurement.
{"formula": "Na4CeY3S8", "space_group": "R-3m", "property": "Bader charges", "method": {"name": "r²SCAN, with Bader's analysis of the density", "program": "our DFT code", "known_error": "In our tests on over 100 crystals, our DFT code's and VASP's mean charges of an element differed by 0.01 e in the median, and by about 0.3 e at most, in perchlorates, where our DFT code's match a calculation with all the electrons."}, "notes": ["A Bader charge is not an oxidation state: in a salt it's usually smaller, and in an alloy it also counts how the atoms share the space.", "Our own script averages the atoms' charges, and gives any maximum of the density on a bond between two like atoms of a non-metal or metalloid to those atoms.", "The remaining notes are on the crystal's structure and ground state.", "r²SCAN leaves the 4f electron of trivalent Ce at the Fermi level, which can make an insulator a metal. A partly filled 4f shell has several states in r²SCAN, and a calculation can end in one that is up to 0.1 eV per atom above the lowest.", "Beside the open 4f shell of trivalent Ce, Eu or Yb, the gap in r²SCAN usually opens at the 4f levels, and was 4 to 8 times too narrow in our tests on five oxides.", "r²SCAN can choose the wrong magnetic order, or give one to a crystal that really has none."], "caution": "The crystal's structure or ground state is in some doubt; see the notes after the results.", "values": {"mean_charges_e": {"Na": 0.87, "Ce": 1.87, "Y": 2.04, "S": -1.43}, "mean_basin_volumes_Å3": {"Na": 9.5, "Ce": 19.8, "Y": 14.5, "S": 33.8}}, "structure": {"cell": {"a": 8.051, "c": 19.861}, "sites": [["Na", "3a", 0, 0, 0], ["Na", "9e", 0.5, 0, 0], ["Ce", "3b", 0, 0, 0.5], ["Y", "9d", 0.5, 0, 0.5], ["S", "6c", 0, 0, 0.2425], ["S", "18h", 0.1624, 0.8376, 0.0898]], "relaxed_in": "r²SCAN", "starting_structure": "a calculated one from the Alexandria database"}, "ground_state": {"method": "r²SCAN", "program": "our DFT code", "energy_above_hull_meV_per_atom": 6, "magnetic_order": "ferromagnetic", "kind_of_order_is_decided_in_this_method": false}, "notes_on_the_results": {"notes": ["The remaining notes are on the crystal's structure and ground state.", "The magnetic order is undecided, since the lowest states are too close to rank with confidence. The spins lie 8.1 Å or more apart and hardly couple, so they would be paramagnetic at all but the lowest temperatures."]}, "run_times": {"this_property": ["Our DFT code, r²SCAN single point with Bader charges (16 atoms, 128 k-points, spin-polarised): 20 s on 16 vCPUs (Intel Xeon)."]}}